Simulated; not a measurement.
{"formula": "Ni5RhZn4", "space_group": "P4/mmm", "property": "magnetic ground state among collinear orders", "method": {"name": "r²SCAN", "program": "dft", "known_error": "On metals of V to Ni other than oxides and halides in our tests, it told rightly whether a magnet has a net moment or is an antiferromagnet in 82 of 96, made strong magnets' net moments 14% too large on average, and gave moments to 13 of 22 that have no magnetic order. Its competing phases and elements may have used any of our builds. Put on one zero, their energies agreed within 0.13 meV per atom in nine of ten, but about one magnetic run in fifty ended in another state."}, "notes": ["The moments are spins alone, and a site's is that within a sphere whose radius is about 0.4 of its atom's shortest bond.", "A label such as Ni2 counts that element's sites, in the structure's order.", "Moments that are too large can reverse the polarisation's sign, as they do in iron.", "In our tests r²SCAN made most magnetic metals' net moments too large, a few by over half. A weak moment can be several times too large, and even a large one may not be real."], "caution": "Some of these results are doubtful; see the notes after them.", "structure": {"cell": {"a": 2.656, "c": 16.643}, "sites": [["Ni", "1a", 0, 0, 0], ["Ni", "2g", 0, 0, 0.196], ["Ni", "2g", 0, 0, 0.3948], ["Rh", "1d", 0.5, 0.5, 0.5], ["Zn", "2h", 0.5, 0.5, 0.098], ["Zn", "2h", 0.5, 0.5, 0.2942]], "relaxed_in": "r²SCAN", "starting_structure": "a calculated one from the Alexandria database"}, "values": {"magnetic_order": "ferromagnetic", "kind_of_order_is_decided_in_this_method": false, "net_moment_μB_per_formula_unit": 1.9, "magnetisation_T": 0.19, "site_moments_μB": {"Ni2": -0.05, "Ni3": 0.64, "Rh": 0.87}, "spin_polarisation_at_fermi_level_percent": -19, "list_of_orders": [{"order": "parallel spins", "energy_meV_per_magnetic_atom": 0}, {"order": "spins opposed in none of the Ni3–Ni3 pairs at 2.66 Å and all at 13.14 Å", "energy_meV_per_magnetic_atom": 4.0}, {"order": "no moments", "energy_meV_per_magnetic_atom": 45}, {"order": "spins opposed in half of the Ni3–Ni3 pairs at 2.66 Å and all at 13.14 Å (0.2 μB on Ni and no moment on Rh)", "energy_meV_per_magnetic_atom": 49}]}, "ground_state": {"method": "r²SCAN", "program": "dft", "energy_above_hull_meV_per_atom": 61}, "notes_on_the_results": {"notes": ["By their coarse meshes of k-points, the list's energies can be several meV off.", "The polarisation is averaged over about 0.1 eV, and is negative since it favours the minority spin.", "The magnetic order is undecided, since the lowest states are too close to rank with confidence. One of them has opposed spins and no net moment, and the values are for another.", "This is the lowest state found from 15 collinear starts. The list's distances and energies, per magnetic atom, are from rougher runs with fewer k-points, on the structure relaxed from parallel spins. With the full k-points, and relaxed only where that promised a gain, the best other state lies 0.8 meV per magnetic atom higher. The list leaves out further states, from +49 up. The atoms that count as magnetic here are 2/5 of the Ni and all of the Rh.", "The ground state leaves out spin–orbit coupling, which is strong on Rh, and can change or remove the moments, and with them the order and any gap."]}}